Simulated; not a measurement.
{"formula": "CrRhSnO6", "space_group": "P4_2nm", "property": "surface energy and work function", "of": {"face": "(1 0 0)", "termination": "3 O, with CrRhSn at 0.89 Å beneath it as cut"}, "method": {"name": "r²SCAN on a slab", "program": "dft", "known_error": "In our r²SCAN tests on four faces of Fe and Ni, work functions were 0.25 to 1.0 eV too low, and Fe's mean surface energy matched measurement; other magnets' are untested."}, "notes": ["The slab was started in the crystal's magnetic order, and no other was tried at the face.", "The surface stress is rough: in our test on one face of a metal, it went from 0.8 to 1.9 N/m with the mesh and the thickness.", "The moments are sizes, for each element's outermost atoms, however deep those lie. Each is within a sphere whose radius is about 0.4 of its atom's shortest bond, so a change in that bond at the face changes the value by that alone.", "The cut breaks 4.7 Cr–O (1.91 Å), 4.7 Rh–O (1.95 Å) and 4.7 Sn–O (2.03 Å) bonds per nm², for the two new faces together.", "The slab's atoms weren't shaken in DFT, so any distortion that orders the orbitals at the face may have been missed. In our tests with a U on six faces whose ions have a choice of orbitals, shaking lowered two surface energies, by 12 and 23%.", "The slab is bare and stoichiometric. A learned potential (PET-OMat) chose its cut and starting positions, from which r²SCAN relaxed it. A reconstruction may have been missed, and no other thickness was tried.", "The values leave out spin–orbit coupling.", "The remaining notes are on the crystal's structure and ground state.", "Without a U, r²SCAN can turn an insulating oxide or halide with moments into a metal.", "The magnetic orders were compared without spin–orbit coupling, which is strong on Rh, and can change which is lowest.", "r²SCAN can give a metal moments that are too large, or that the real one lacks, and can choose the wrong order."], "caution": "Some of these results are doubtful; see the notes after them.", "structure": {"cell": {"a": 4.555, "c": 9.258}, "sites": [["Cr", "2a", 0, 0, 0], ["Rh", "2a", 0, 0, 0.3353], ["Sn", "2a", 0, 0, 0.668], ["O", "4c", 0.1849, 0.1849, 0.1631], ["O", "4c", 0.2035, 0.2035, 0.497], ["O", "4c", 0.1968, 0.1968, 0.8422]], "relaxed_in": "r²SCAN", "starting_structure": "a calculated one from the Alexandria database", "slab": {"atoms": 54, "thickness_A": 13.7, "surface_cell": {"a": 4.55, "b": 9.26, "gamma": 90.0}}}, "values": {"surface_energy_J_per_m2": 1.41, "work_function_eV": 6.28, "tensile_surface_stress_averaged_over_directions_N_per_m": 1.5, "outer_atoms_move_out_from_slab_middle_A": {"O": 0.06}, "moment_within_spheres_of_topmost_atoms_μB": {"Cr": 0.99, "Rh": 0.39}, "their_moment_within_spheres_in_the_crystal_μB": {"Cr": 1.86, "Rh": 0.52}}, "ground_state": {"method": "r²SCAN", "program": "dft", "energy_above_hull_meV_per_atom": 71, "magnetic_order": "ferrimagnetic"}, "notes_on_the_results": {"notes": ["In r²SCAN+U (U = 1 eV on Cr) the crystal is a metal. Here it's relaxed and cut without the U, which our slabs keep only for closed shells, or for magnets with a clear gap. The slab's d or f electrons may still have settled in other orbitals than the crystal's, which isn't checked directly."]}, "run_times": {"this_property": ["The learned potential PET-OMat, first guess at the structure, which DFT may not use (18 atoms): 10 s on 4 vCPUs (AMD EPYC).", "The learned potential PET-OMat, screening and relaxations of candidate slabs, 4 runs: from 76 s (at most 96 atoms, 1 face) to 4.4 min (at most 155 atoms, 3 faces) on 16 vCPUs (AMD EPYC), summing to 11 min.", "r²SCAN relaxation in a fixed cell, 5 runs (spin-polarised, cell with vacuum): from 2.6 min (36 atoms, 64 k-points, 10 steps) to 10 min (72 atoms, 32 k-points, 10 steps) on 16 vCPUs (Intel Xeon), summing to 28 min.", "r²SCAN single point, 9 runs (spin-polarised): from 42 s (18 atoms, 1,008 k-points) to 8.6 min (72 atoms, 72 k-points, cell with vacuum) on 16 vCPUs (Intel Xeon), summing to 34 min.", "Together these used 19 vCPU-hours.", "These runs were for 5 cuts of its faces together."]}}